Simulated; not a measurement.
{"formula": "TiV2W2", "space_group": "P2_1/m", "property": "orbital make-up of the electronic states", "method": {"name": "r²SCAN, with Löwdin's projections of the states", "program": "our DFT code", "known_error": "In our tests on 61 crystals, our DFT code and VASP agreed within 0.05 eV on a centre and 1 point on a share nine times in ten, but another choice of orbitals often changes a share by 10 to 60% of itself, and typically moves a centre by 0.1 eV, or by 0.3 for an early metal's d and 0.7 for a metal's p."}, "notes": ["Our DFT code projects the states on free atoms' orbitals, made orthogonal by Löwdin's method, and our own script averages over energy, so counts and shares are approximate.", "A shell's centre is the mean energy of the middle 80% of its filled states, over all its element's atoms, and its marks are the means around their 10% and 90% points. Its count includes its share of the bonds, so a formally empty shell has one too.", "Energies are from the Fermi level, and states are counted down to −17 eV. A shell may have gaps between its marks, so its centre is a mean and needn't be a level. Weight in a distant band can pull a mark far out, and the centre too.", "Densities of states are of both spins, and are converged to about 5%, except beside narrow peaks and in dips. Those at the Fermi level are averaged over about 0.1 eV, so beside a steep edge they take in its tail.", "The rest of the states lies in shells that aren't named, such as most elements' outer s, or in no orbital, as between the atoms. Most metals' empty p shells aren't projected on, so their neighbours' counts and shares take in part of that weight.", "These states are calculated without spin–orbit coupling, which would split W 5d.", "The remaining notes are on the crystal's structure and ground state.", "r²SCAN can give a metal moments that are too large, or that the real one lacks, and can choose the wrong order."], "values": {"filled_shells": {"Ti 3d": {"electrons_per_atom": 2.9, "centre_eV": -1.57, "lower_mark_eV": -3.7, "upper_mark_eV": -0.3}, "V 3d": {"electrons_per_atom": 3.9, "centre_eV": -1.41, "lower_mark_eV": -3.3, "upper_mark_eV": -0.3}, "W 5d": {"electrons_per_atom": 5.1, "centre_eV": -2.21, "lower_mark_eV": -3.9, "upper_mark_eV": -0.6}}, "states_at_the_fermi_level_per_eV_per_atom": 1.05, "mean_states_per_eV_per_atom_in_ranges_from_the_fermi_level": {"−1.5 to 0 eV": 1.41, "−0.3 to 0 eV": 1.18, "0 to 0.3 eV": 0.98, "0 to 1.5 eV": 0.65}, "shares_at_the_fermi_level_percent": {"V 3d": 43, "W 5d": 22, "Ti 3d": 20, "the rest": 15}, "states_at_the_fermi_level_per_eV_per_atom_of_its_element": {"Ti 3d": 1.07, "V 3d": 1.13, "W 5d": 0.57}}, "structure": {"cell": {"a": 5.146, "b": 4.39, "c": 6.782, "beta": 102.55}, "sites": [["Ti", "2e", 0.2438, 0.25, 0.253], ["V", "2e", 0.0571, 0.25, 0.8454], ["V", "2e", 0.8363, 0.25, 0.4514], ["W", "2e", 0.4446, 0.25, 0.651], ["W", "2e", 0.6568, 0.25, 0.0449]], "relaxed_in": "r²SCAN", "starting_structure": "a calculated one from the Alexandria database"}, "ground_state": {"method": "r²SCAN", "program": "our DFT code", "energy_above_hull_meV_per_atom": 51, "magnetic_order": "antiferromagnetic"}, "notes_on_the_results": {"notes": ["Within 1.5 eV of the Fermi level the density of states, per eV and atom and averaged over about 0.1 eV, is highest (1.75) at −0.70 eV. It stays above half of that from −2.18 to +0.28 eV, which reaches beyond those 1.5 eV. Within 1.5 eV of the Fermi level it is lowest (0.43) at +1.00 eV."]}, "run_times": {"this_property": ["Our DFT code, r²SCAN single point with density of states (20 atoms, 160 k-points, 1,080-point k-mesh for the density of states, spin-polarised): 3.8 min on 16 vCPUs (AMD EPYC)."]}}